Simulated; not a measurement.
{"formula": "Sc3Hf2Zr3", "space_group": "Immm", "property": "electric field gradients and quadrupole couplings", "method": {"name": "r²SCAN", "program": "dft", "known_error": "In our tests on 74 crystals, 83 quadrupole couplings of various elements lay typically 10% from the measured ones, and within 25% four times in five, though small ones can be far off."}, "notes": ["The gradients are for atoms at rest. Vzz is the tensor's principal value of largest size. A coupling is the size of eQVzz/h, for the isotope's tabulated quadrupole moment Q (Stone, IAEA, INDC(NDS)-0833, 2021). A site's number counts its element's sites in the structure's order.", "Spin–orbit coupling is left out, which can move the gradients at and beside Hf. In our tests it moved some heavy elements' by next to nothing, and Bi's in Bi₂Se₃ by over half."], "caution": "Some of these results are doubtful; see the notes after them.", "structure": {"cell": {"a": 4.513, "b": 4.551, "c": 18.173}, "sites": [["Sc", "2a", 0, 0, 0], ["Sc", "4j", 0.5, 0, 0.1266], ["Hf", "4i", 0, 0, 0.2495], ["Zr", "2c", 0.5, 0.5, 0], ["Zr", "4j", 0.5, 0, 0.3711]], "relaxed_in": "r²SCAN", "starting_structure": "a calculated one from the Alexandria database"}, "values": {"sites": {"Sc1": {"Vzz_1e21_V_per_m2": 0.64, "asymmetry": 0.56, "Vzz_axis": "along c", "isotope": "45Sc", "quadrupole_coupling_size_MHz": 3.4, "highest_NQR_line_MHz": 0.705}, "Sc2": {"Vzz_1e21_V_per_m2": 0.13, "asymmetry": 0.5, "Vzz_axis": "along a", "isotope": "45Sc", "quadrupole_coupling_size_MHz": 0.707, "highest_NQR_line_MHz": 0.148}, "Hf": {"Vzz_1e21_V_per_m2": 4.21, "asymmetry": 0.19, "isotope": "177Hf", "quadrupole_coupling_size_MHz": 343, "highest_NQR_line_MHz": 73.2}, "Zr1": {"Vzz_1e21_V_per_m2": 0.69, "asymmetry": 0.33, "isotope": "91Zr", "quadrupole_coupling_size_MHz": 2.96, "highest_NQR_line_MHz": 0.869}, "Zr2": {"Vzz_1e21_V_per_m2": -1.54, "asymmetry": 0.3, "isotope": "91Zr", "quadrupole_coupling_size_MHz": 6.54, "highest_NQR_line_MHz": 1.93}}}, "ground_state": {"method": "r²SCAN", "program": "dft", "energy_above_hull_meV_per_atom": 89, "magnetic_order": "none"}, "notes_on_the_results": {"notes": ["At Hf, Zr1 and Zr2, a coarser mesh of k-points may change the gradient by up to a quarter, or by 0.04 × 10²¹ V/m² where it is small."]}, "run_times": {"this_property": ["r²SCAN single point with electric field gradients, 2 runs (8 atoms): 15 s (1,125 k-points) and 22 s (2,352 k-points) on 16 vCPUs (AMD EPYC)."]}}